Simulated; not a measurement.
{"formula": "BiS2", "space_group": "C2/m", "property": "vacancy", "of": {"defect": "Bi vacancy", "charge": 0}, "method": {"name": "r²SCAN+rVV10 supercell, relaxed in a fixed cell", "program": "dft", "known_error": "In 25 pure metals the vacancy's energy was 0.3 eV from the measured one on average and up to 1.1 eV off, and five vacancies other than O's in compounds with a gap were 0.2 to 1.1 eV too low; no alloy or metallic compound was checked, and of magnetic compounds only two oxides, whose O vacancies were 0.3 and 0.9 eV too high."}, "notes": ["Only the neutral defect was calculated, though in a crystal with a gap a charged one may cost less.", "An element's sites are numbered in the order in which the structure lists them.", "The values leave out spin–orbit coupling.", "The remaining notes are on the crystal's structure and ground state.", "Without spin–orbit coupling, the gap in r²SCAN+rVV10 of a compound of Pb, Bi or Po can be far wider than the real one, as it is in PbTe and Bi₂Te₃.", "With spin–orbit coupling a gap in r²SCAN+rVV10 is usually too narrow, so it needn't be nearer the real one than the gap without."], "structure": {"cell": {"a": 15.835, "b": 4.021, "c": 11.403, "beta": 127.46}, "sites": [["Bi", "4i", 0.1053, 0, 0.3844], ["Bi", "4i", 0.203, 0, 0.1047], ["S", "4i", 0.1565, 0, 0.8409], ["S", "4i", 0.2866, 0, 0.6509], ["S", "4i", 0.4229, 0, 0.4653], ["S", "4i", 0.4642, 0, 0.052]], "relaxed_in": "r²SCAN+rVV10", "starting_structure": "a calculated one from the Materials Project"}, "values": {"formation_energy_with_its_atom_put_in_its_element_eV": null, "element_as": null, "change_of_net_moment_muB": null}, "ground_state": {"method": "r²SCAN+rVV10", "program": "dft", "energy_above_hull_meV_per_atom": 11, "magnetic_order": "none"}, "notes_on_the_results": {"notes": ["Its energy isn't settled. Of the 37 atoms over 5.1 Å away, it moves 1 by more than the 0.5 Å that is allowed. The largest such move is Bi's 0.62 Å, so the supercell may be too small for it, or the crystal unstable. In a supercell of 60 atoms that repeats every 11.4 Å, the calculation gave 2.68 eV for the vacancy on Bi1, against rhombohedral Bi (space group R-3m). That is after 0.11 eV was taken off, by an estimate, for electrons or holes that crowd the bands. A lone vacancy's energy in this crystal may be very different, so nothing here counts as a value. A learned potential (PET-OMat) gave DFT its first guess. Eight further starting structures for DFT had a new bond between two of the vacancy's anions. Those gave no clearly lower form."]}, "run_times": {"this_property": ["The learned potential PET-OMat, relaxations of a supercell with a vacancy (59 atoms, 2 defect positions): 35 s on 16 vCPUs (Intel Xeon).", "r²SCAN+rVV10 relaxation in a fixed cell, 23 runs (4 k-points): from 26 s (59 atoms, 6 steps) to 2.5 min (59 atoms, spin-polarised, 18 steps) on 16 vCPUs (AMD EPYC), summing to 25 min.", "r²SCAN+rVV10 single point, 34 runs (59 atoms): from 15 s (4 k-points) to 41 s (4 k-points, spin-polarised) on 16 vCPUs (AMD EPYC), summing to 17 min.", "r²SCAN+rVV10 single point, 2 runs (12 atoms): 6 s (60 k-points) and 7 s (20 k-points) on 4 vCPUs.", "Together these used 11 vCPU-hours.", "Its runs, timed or not, include those on the perfect crystal, but not any shared ones behind its element's energy."]}}